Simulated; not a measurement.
{"step": "SiHF2* → SiF2* + H*", "face": "NiSi(111)", "about": "Part of a network of reactions for the thermal atomic layer deposition of NiSi on itself. The slab was cut from the crystal at rev-vdW-DF2's lattice (a = 5.156, b = 3.364, c = 5.600 Å), and is 8.2 Å thick, with its lowest 57% of atoms held and Ni and Si outermost. In rev-vdW-DF2 it had the lowest surface energy, by only 1 to 3%, of 39 endings of 9 low-index faces that aren't polar, each in its smallest cell, at chemical potentials midway between those of the film's equilibria with its two neighbouring solids. In rev-vdW-DF2's tests of this slab with Cl, CO and an adatom, a finer k-mesh than the energies' moved an energy of adsorption by up to 0.01 eV (0.8%), a wider cell (where the site was the same) by 0.009 eV (0.7%), and more held layers by 0.03 eV (2.3%), where the percentages are of those energies' mean size.", "method": "Plane-wave PAW DFT in our DFT code. rev-vdW-DF2 made the structures and vibrations, from starts that learned potentials proposed, and r²SCAN+rVV10, optB88-vdW and RPBE are single points on those structures. optB88-vdW is close kin to rev-vdW-DF2, so their agreement shows little, and RPBE has no dispersion, so it binds large fragments too weakly. A star marks what is adsorbed. Each fragment is alone in its cell on a clean face, where a film that grows is crowded and rough. Energies are electronic, with no zero-point energy unless they say so. The slab is Ni42Si48, with its lowest 51 atoms held, in a cell of 1.16 nm² by 25 Å, with a dipole correction. Its k-mesh is 2×2 shifted for structures and 3×3 shifted for energies, which are extrapolated from a Gaussian smearing of 0.2 eV. Each energy had a search for lower electronic states. rev-vdW-DF2's also tested for a magnet, and the other methods have spin only where it found one. Wavenumbers are with the slab held still, so by the reduced mass the stretch of a bond to one of its atoms is too low, by up to about half where that atom is much the lighter. Reactants and products are each at their lowest found, and apart, from runs that aren't among those timed here. Atoms count as bonded within 1.22 times the sum of their covalent radii plus 0.1 Å, and hollows of different stacking aren't told apart.", "search": "The learned potential PET-MAD began 18 scans and 40 guesses with the bonds half made, and refined the lowest, which it also tried at 24 other places. Another learned potential climbed from 32 copies of the lowest tops. DFT tried 3 of the lowest paths, and a lower one may exist. Moves between sites and conformers are taken to be faster than the step. One calculator jumped between all these structures, which is the likely cause of any warning on its trajectory's energy.", "known_errors": ["Against 15 barriers of small molecules on Ru, Rh, Ir and NiAl, derived from measurements (three are those of functionals that match molecular beams, one of them RPBE), the mean absolute error was 0.41 eV (46% of the mean size) in rev-vdW-DF2, 0.50 (55%) in r²SCAN+rVV10, 0.35 (39%) in optB88-vdW and 0.16 (18%) in RPBE. On average rev-vdW-DF2 put the 7 from the gas 0.56 eV (77%) too low, the 5 splittings on the surface 0.29 eV (31%) too low and the 3 recombinations 0.28 eV (22%) too high. In rev-vdW-DF2, 29 differences between them of over 0.2 eV (0.87 on average) were 58% off, and 86% had the right sign. So rev-vdW-DF2 missed our pass mark (0.2 eV and 25%, with differences under 50% off and 85% right in sign). RPBE met it. Trends between faces are barely tested. No measured case had a halogen, a precursor or a large ligand, or was on Mo or a silicide.", "A random 162 steps were searched again on PET-MAD alone, about three times as hard and from another seed. In rev-vdW-DF2 its top was over 0.1 eV lower (about 14% of a typical barrier) in 24, and that much higher in 11. Only 10 of the lower ones were converged saddles that lead to the products, and those were at most 0.5 eV lower.", "As a test of the program alone, VASP made r²SCAN+rVV10 single points on the same structures for 1099 steps of smaller fragments without spin. Its barriers differed from our DFT code's by a mean 0.004 eV (0.6% of their mean size), and by at most 0.03."], "outcome": "The top is a saddle that was converged on DFT's forces, with a negative curvature along its mode. DFT relaxations from its two sides gave the structures before and after it. Those could stop at 0.05 eV/Å, so either may be a shelf and no true minimum.", "top_above_the_reactants_eV": {"rev-vdW-DF2": 0.3, "r²SCAN+rVV10": 0.26, "optB88-vdW": 0.41, "RPBE": 0.45, "range": "0.19 eV, 54% of their mean size (0.15 eV without RPBE)"}, "reaction_energy_eV": {"rev-vdW-DF2": -0.52, "r²SCAN+rVV10": -0.64, "optB88-vdW": -0.47, "RPBE": -0.48, "range": "0.17 eV, 32% of their mean size (0.17 eV without RPBE)", "signs": "agree"}, "rates": {"about": "By transition-state theory, at kT/h over the highest in free energy of the top and the two sides, with no tunnelling, diffusion or count of equivalent paths. Where two fragments meet, a constant is per site, and is to be multiplied by both coverages. The adsorbate's atoms vibrate harmonically on a rigid slab, with imaginary modes and those under 50 cm⁻¹ raised to that, which understates the entropy of what is loosely bound.", "°C": [200, 300, 400], "forward": {"rev-vdW-DF2_zero_point_change_to_the_top_eV": -0.08, "rev-vdW-DF2_prefactor_over_the_top_at_300_°C_per_s": "1.3e+12", "log10_rate_constant_per_s": {"rev-vdW-DF2": [9.7, 10.2, 10.5], "r²SCAN+rVV10": [10.2, 10.5, 10.8], "optB88-vdW": [8.6, 9.2, 9.7], "RPBE": [8.2, 8.9, 9.4], "range": [2.0, 1.6, 1.4], "range_without_RPBE": [1.6, 1.3, 1.1]}}, "backward": {"rev-vdW-DF2_zero_point_change_to_the_top_eV": -0.06, "rev-vdW-DF2_prefactor_over_the_top_at_300_°C_per_s": "5.1e+12", "log10_rate_constant_per_s": {"rev-vdW-DF2": [4.5, 6.0, 7.0], "r²SCAN+rVV10": [3.7, 5.3, 6.4], "optB88-vdW": [3.9, 5.5, 6.6], "RPBE": [3.4, 5.1, 6.2], "range": [1.1, 0.9, 0.8], "range_without_RPBE": [0.8, 0.7, 0.6]}}}, "in_rev-vdW-DF2": {"apart": {"SiHF2*": "Si to 1 Si", "SiF2*": "Si to 2 Si", "H*": "H to 1 Si"}, "along_the_path": {"before": {"eV_against_the_top_on_the_structures_mesh": -0.02, "parting_Si2–H3_Å": 1.68, "bonded": "Si to 1 Ni and 1 Si; H to 1 Si"}, "top": {"eV_against_the_top_on_the_structures_mesh": 0.0, "parting_Si2–H3_Å": 1.93, "bonded": "Si to 1 Ni and 1 Si; H to 1 Si"}, "after": {"eV_against_the_top_on_the_structures_mesh": -0.35, "parting_Si2–H3_Å": 3.28, "bonded": "Si to 1 Ni and 1 Si; H to 1 Si"}}, "at_the_top": {"bonds_to_the_slab_Å": {"Si2–Ni(s)": [2.29], "Si2–Si(s)": [2.49], "H3–Si(s)": [1.63]}, "own_bonds_Å": {"F1–Si2": 1.62, "Si2–F4": 1.61}, "bader_charge_e": -0.43, "bader_charges_e": {"F1": -0.86, "Si2": 1.84, "H3": -0.57, "F4": -0.85}, "work_function_eV": {"clean": 4.92, "with_it": 5.25}, "d_band_centre_of_the_bonded_atoms_when_clean_eV": -2.02, "largest_move_of_a_slab_atom_Å": 0.22, "wavenumbers_cm-1": "145i 71 94 127 167 175 321 410 742 790 837 1406", "structure_Å": "F1 0.00 0.00 2.17; Si2 -0.61 -1.34 1.50; H3 1.23 -1.87 1.27; F4 -1.03 -2.18 2.80; Si(s) -0.84 -3.04 -0.31; Ni(s) -2.22 -1.02 -0.11; Si(s) 2.25 -1.94 0.00"}}, "run_times": ["a search for a fragment's poses with the learned potential PET-MAD (94 atoms): 730 s on 16 vCPUs (AMD EPYC).", "a search for a step's saddles with the learned potential PET-MAD (94 atoms): 1,935 s on 16 vCPUs (AMD EPYC).", "rev-vdW-DF2 search for a saddle and its ends in our DFT code, with the learned potential PET-MAD choosing the steps, 4 runs (94 atoms): 213 to 2,204 s each on 16 vCPUs (AMD EPYC).", "rev-vdW-DF2 relaxation of a slab in our DFT code (90 atoms): 40 s on 16 vCPUs (AMD EPYC).", "rev-vdW-DF2 single point on a slab in our DFT code, with a search for lower electronic states, 3 runs (90 to 94 atoms): 27 to 316 s each on 16 vCPUs (AMD EPYC).", "r²SCAN+rVV10 single point on a slab in our DFT code, with a search for lower electronic states, 2 runs (90 to 94 atoms): 126 to 187 s each on 16 vCPUs (AMD EPYC).", "optB88-vdW single point on a slab in our DFT code, with a search for lower electronic states, 2 runs (90 to 94 atoms): 44 to 69 s each on 16 vCPUs (AMD EPYC).", "RPBE single point on a slab in our DFT code, with a search for lower electronic states, 2 runs (90 to 94 atoms): 29 to 78 s each on 16 vCPUs (AMD EPYC, Intel Xeon).", "searches for saddles and their ends with a learned potential, and not DFT (94 atoms): 18 s on one shared H100.", "rev-vdW-DF2 force constants of an adsorbate by finite differences in our DFT code (94 atoms): 542 s on 16 vCPUs (AMD EPYC)."]}